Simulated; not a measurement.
{"step": "H2O2* → 2 OH*", "covered_by": "C6H6*, 3 in the cell, or 1.7 a nm²", "abbreviations": {"C6H6": "benzene, C6H6"}, "face": "Mo(110)", "about": "Part of a network of reactions for the thermal atomic layer deposition of Mo on itself. The slab was cut from the crystal at rev-vdW-DF2's lattice (a = 3.149 Å), and is 6.7 Å thick, with its lowest 50% of atoms held. In rev-vdW-DF2's tests of this slab with Cl, CO and an adatom, a finer k-mesh than the energies' moved an energy of adsorption by up to 0.03 eV (1.5%), a wider cell (where the site was the same) by 0.02 eV (0.8%), and more held layers by 0.02 eV (0.9%), where the percentages are of those energies' mean size. ", "method": "Plane-wave PAW DFT in our DFT code. rev-vdW-DF2 made the structures and vibrations, from starts that learned potentials proposed, and r²SCAN+rVV10, optB88-vdW and RPBE are single points on those structures. optB88-vdW is close kin to rev-vdW-DF2, so their agreement shows little. RPBE has no dispersion, so it binds large fragments too weakly, to the slab and to each other. A star marks what is adsorbed. Energies are electronic, with no zero-point energy unless they say so. PET-MAD ran with D3 dispersion. The slab is Mo100, with its lowest 50 atoms held, in a cell of 1.75 nm² by 22.5 Å, with a dipole correction. Its k-mesh is 2×2 shifted for structures and 3×3 for energies, which are extrapolated from a Gaussian smearing of 0.2 eV. Each energy had a search for lower electronic states. rev-vdW-DF2's also tested for a magnet, and the other methods have spin only where it found one. In a bond or a structure the slab's atoms are marked (s) and the layer's (l), and z is from the slab's highest atom under the layer alone. Atoms count as bonded within 1.22 times the sum of their covalent radii plus 0.1 Å, and hollows of different stacking aren't told apart. Wavenumbers are with the slab held still, so by the reduced mass the stretch of a bond to one of its atoms is too low, by up to about half where that atom is much the lighter. The layer is held still too, so the stretch of a heavy atom's bond to one of its light atoms can be several times too low. The layer's copies are spectators, and whatever the equation names is added to them. Every structure has that same count, which stay whole on the slab but are arranged anew, and its energy is taken against the layer alone, as its own search arranged it, which needn't be the lowest way. What is added can squeeze the spectators into the rest of a small cell, which can cost more than on a wide face at this coverage. Only a metal atom that is added, bare or in a complex, may bond to spectators, and not if one of its ligands is their like. Any other bond to one counts as another species, and so as another step. Whether such a layer would form, or last at a process's temperature, isn't tested here. Each reactant and product is at its lowest found, in a cell of its own with the whole layer.", "the_layer_alone_in_rev-vdW-DF2": {"copies_by_their_bonds": {"C to 1 Mo (×3); C to 2 Mo (×2); C to 3 Mo": 3}}, "search": "The learned potential PET-MAD began 18 scans and 40 guesses with the bonds half made, tried tops in 112 further arrangements of the spectators, and refined the lowest. DFT tried 3 of its lowest paths, and a lower one may exist. Moves between sites, of the spectators too, are taken to be faster than the step.", "known_errors": ["Against 15 barriers of small molecules on Ru, Rh, Ir and NiAl, derived from measurements (three are those of functionals that match molecular beams, one of them RPBE), the mean absolute error was 0.41 eV (46% of the mean size) in rev-vdW-DF2, 0.50 (55%) in r²SCAN+rVV10, 0.35 (39%) in optB88-vdW and 0.16 (18%) in RPBE. On average rev-vdW-DF2 put the 7 from the gas 0.56 eV (77%) too low, the 5 splittings on the surface 0.29 eV (31%) too low and the 3 recombinations 0.28 eV (22%) too high. In rev-vdW-DF2, 29 differences between them of over 0.2 eV (0.87 on average) were 58% off, and 86% had the right sign. So rev-vdW-DF2 missed our pass mark (0.2 eV and 25%, with differences under 50% off and 85% right in sign). RPBE met it. Trends between faces are barely tested. No measured case had a halogen, a precursor or a large ligand, or was on Mo or a silicide.", "That check is of clean faces. Among spectators only two values were checked, water's binding among O on Ru and CO's barrier to burning among O on Rh (with 0.44 of a layer, against the measured 0.5), and the mean absolute error was 0.18 eV (20% of the mean size) in rev-vdW-DF2, 0.33 (37%) in r²SCAN+rVV10, 0.18 (21%) in optB88-vdW and 0.27 (30%) in RPBE. These are too few for a pass.", "A lower arrangement may exist. A fragment that is no step's reactant has seldom had such a start.", "Of 161 random states and tops on covered faces, a search twice as long from another seed found one lower by over 0.1 eV for 29 (18%), by 1.12 eV at most, and only a higher one for 25. It found one for 1 of the 2 that had none.", "In 14 random cases with no spin in the narrower cells, VASP's r²SCAN+rVV10 gave the saddles' heights over their two ends within 0.008 eV of this program's on average (1.0% of their mean size), and 0.04 eV at worst."], "outcome": "On the lowest proposed path DFT found no saddle, and its start relaxed straight to the products. The top is no stationary point: DFT relaxed it with its reacting coordinates held where PET-MAD's path was highest, and with springs on any other bond within the adsorbate that was about to part.", "top_above_the_free_molecule_eV": {"covered": {"rev-vdW-DF2": -0.95, "r²SCAN+rVV10": -1.02, "optB88-vdW": -1.0, "RPBE": -0.2, "range": "0.82 eV, 103% of their mean size (0.07 eV without RPBE)", "signs": "agree"}}, "top_above_the_products_eV": {"covered": {"rev-vdW-DF2": 5.07, "r²SCAN+rVV10": 5.46, "optB88-vdW": 5.09, "RPBE": 4.61, "range": "0.85 eV, 17% of their mean size (0.39 eV without RPBE)"}}, "rates": {"about": "By transition-state theory, at kT/h over the highest in free energy of the top and the two sides, with no tunnelling, diffusion or count of equivalent paths. Where two fragments meet, a constant is per site, and is to be multiplied by both coverages. The adsorbate's atoms vibrate harmonically on a rigid slab, with imaginary modes and those under 50 cm⁻¹ raised to that, which understates the entropy of what is loosely bound. They leave out the layer's own vibrations and the entropy of its arrangements. The reactants apart have no energy here, so no rise to them is counted.", "°C": [200, 300, 400], "backward": {"rev-vdW-DF2_zero_point_change_to_the_top_eV": -0.04, "rev-vdW-DF2_prefactor_over_the_top_at_300_°C_per_s": "2.5e+14", "log10_rate_constant_per_s": {"rev-vdW-DF2": [-39.3, -29.9, -23.2], "r²SCAN+rVV10": [-43.4, -33.3, -26.2], "optB88-vdW": [-39.5, -30.0, -23.4], "RPBE": [-34.4, -25.8, -19.8], "range": [9.0, 7.5, 6.4], "range_without_RPBE": [4.1, 3.4, 3.0]}}}, "in_rev-vdW-DF2": {"apart": {"OH*": "O to 3 Mo"}, "along_the_path": {"top": {"eV_against_the_top_on_the_structures_mesh": 0.0, "parting_O1–O3_Å": 1.54, "bonded": "O to 1 Mo"}, "after": {"eV_against_the_top_on_the_structures_mesh": -4.78, "parting_O1–O3_Å": 2.65, "bonded": "O to 2 Mo (×2)"}}, "at_the_top": {"bonds_to_the_slab_Å": {"O1–Mo(s)": [2.21]}, "own_bonds_Å": {"O1–H2": 0.99, "O1–O3": 1.54, "O3–H4": 1.0}, "bader_charge_e": -0.27, "bader_charges_e": {"O1": -0.7, "H2": 0.56, "O3": -0.61, "H4": 0.48}, "work_function_eV": {"the_layer_alone": 3.73, "with_it": 3.94}, "wavenumbers_cm-1": "312i 56i 49 98 161 347 466 537 1062 1245 3111 3434", "to_the_nearest_spectators_Å": ["H2–H(l) 1.94", "H2–H(l) 2.43", "O3–H(l) 2.48"], "structure_Å": "O1 0.00 0.00 2.10; H2 -0.50 -0.85 2.17; O3 -0.91 0.95 2.91; H4 -1.48 1.29 2.16; Mo(s) -0.01 0.13 -0.10; H(l) -1.12 -2.59 2.77; H(l) 1.16 -2.62 2.14; H(l) 0.90 2.62 2.56"}}, "notes": ["H2O2* has no energy on this layer, as no state was found in which both stay whole, with no bond between them that would count as another species.", "On the clean face's lowest proposed path DFT found no saddle, as it only falls towards the products, so there is no top to compare.", "Some of the clean face's values are from a cell of another width."], "run_times": ["a search for a fragment's layers with the learned potential PET-MAD (172 atoms): 2,164 s on 16 vCPUs (Intel Xeon).", "anneals by molecular dynamics, and relaxations with a learned potential, and not DFT (136 atoms): 90 s on one shared H100.", "relaxations with a learned potential, and not DFT (136 atoms): 2 s on one shared H100.", "rev-vdW-DF2 relaxation of a slab in our DFT code, 4 runs (136 atoms): 226 to 452 s each on 16 vCPUs (AMD EPYC).", "rev-vdW-DF2 single point on a slab in our DFT code, with a search for lower electronic states, 4 runs (136 to 140 atoms): 117 to 1,660 s each on 16 vCPUs (AMD EPYC, Intel Xeon).", "a search for a fragment's poses with the learned potential PET-MAD (104 atoms): 360 s on 16 vCPUs (AMD EPYC).", "a search for a step's saddles with the learned potential PET-MAD, 2 runs (104 to 140 atoms): 1,289 to 2,951 s each on 16 vCPUs (AMD EPYC, Intel Xeon).", "a search for a fragment's poses among spectators with the learned potential PET-MAD (140 atoms): 744 s on 16 vCPUs (AMD EPYC).", "rev-vdW-DF2 search for a saddle and its ends in our DFT code, with the learned potential PET-MAD choosing the steps (140 atoms): 4,566 s on 16 vCPUs (Intel Xeon).", "r²SCAN+rVV10 single point on a slab in our DFT code, with a search for lower electronic states, 2 runs (136 to 140 atoms): 258 s each on 16 vCPUs (AMD EPYC).", "optB88-vdW single point on a slab in our DFT code, with a search for lower electronic states, 2 runs (136 to 140 atoms): 102 to 295 s each on 16 vCPUs (AMD EPYC, Intel Xeon).", "RPBE single point on a slab in our DFT code, with a search for lower electronic states, 2 runs (136 to 140 atoms): 91 to 112 s each on 16 vCPUs (AMD EPYC, Intel Xeon).", "rev-vdW-DF2 force constants of an adsorbate by finite differences in our DFT code (140 atoms): 1,039 s on 16 vCPUs (AMD EPYC)."]}